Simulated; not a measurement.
{"formula": "Ca4CePa3N8", "space_group": "R-3m", "property": "relaxed structure and formation energy", "method": {"name": "r²SCAN", "program": "dft", "known_error": "On compounds of Pa to Cm in our tests, with or without rVV10, it missed over 50 measured formation enthalpies by 0.07 to 0.08 eV per atom and 147 volumes by 2.2% on average. Its competing phases and elements may have used any of our builds. Put on one zero, their energies agreed within 0.13 meV per atom in nine of ten, but about one magnetic run in fifty ended in another state."}, "notes": ["A learned potential took the relaxation's first steps, and DFT finished it. No distortion of lower symmetry was looked for, except any that an order of spins or orbitals brings, so the crystal may be unstable against one.", "The values with spin–orbit coupling rest on a further run, with no atom moved and the spins started along c. All the others leave it out. With Pa to Cm we haven't tested the coupling's effect on the formation energy against measurement, and it can differ much between functionals and between programs.", "The hull is built from a list of measured and predicted phases of these elements, in the same method. Most of those were relaxed by a learned potential and then loosely by DFT, which in a few left the potential's cell as it was.", "In our tests the cohesive energies of Th to Cm missed by up to 1 eV per atom.", "The states at the Fermi level are averaged over about 0.1 eV.", "A label such as Ca1 counts that element's sites, in the structure's order.", "The formation energy is relative to fcc Ca, fcc Ce, tetragonal Pa and N₂ molecules.", "Our list of phases has no other structure of this formula, so none was compared.", "Few compounds of Pa have been made, so a missing competing phase is likelier than usual.", "r²SCAN leaves the 4f electron of trivalent Ce at the Fermi level, which can make an insulator a metal. A partly filled 4f shell has several states in r²SCAN, and a calculation can end in one that is up to 0.1 eV per atom above the lowest.", "Protactinium has no stable isotope, so this crystal is radioactive.", "DFT can miss strong correlation in the 5f bands of protactinium, so the real states at the Fermi level may be quite different.", "r²SCAN can give a metal moments that are too large, or that the real one lacks, and can choose the wrong order.", "The moment on Ce is the spin alone, without the orbital moment, which opposes the spin and is usually larger."], "values": {"formation_energy_eV_per_atom": -1.645, "energy_above_hull_meV_per_atom": 60, "cohesive_energy_eV_per_atom": 6.0, "band_gap_eV": 0.0, "states_at_fermi_level_per_eV_per_atom": 0.32, "unenhanced_sommerfeld_coefficient_mJ_per_K2_per_mol_of_atoms": 0.76, "density_g_per_cm3": 7.36, "volume_Å3_per_atom": 15.58, "magnetic_order": "antiferromagnetic", "kind_of_order_is_decided_in_this_method": true, "net_moment_μB_per_formula_unit": 0.0, "formation_energy_with_spin_orbit_eV_per_atom": -1.661, "band_gap_with_spin_orbit_eV": 0.0, "states_at_fermi_level_with_spin_orbit_per_eV_per_atom": 0.33, "dimensions_of_bonding": 3, "is_polar": false, "nearest_neighbours_Å": {"Pa–N": 2.36, "Ce–N": 2.49, "Ca–N": 2.52}, "neighbours": {"Ca1": "6 N at 2.52 Å [CaN₆ octahedron, angles 84 to 96°]", "Ca2": "6 N (2 at 2.60 and 4 at 2.65 Å) [CaN₆ octahedron, angles 85 to 95°]", "Ce": "6 N at 2.49 Å, 6 Ca at 3.51 Å and 6 Pa at 3.56 Å [CeN₆ octahedron, angles 83 to 97°]", "Pa": "6 N (4 at 2.36 and 2 at 2.40 Å), 6 Ca at 3.51 Å, 4 Pa at 3.56 Å and 2 Ce at 3.56 Å [PaN₆ octahedron, angles 83 to 97°]", "N1": "3 Pa at 2.40 Å and 3 Ca at 2.60 Å", "N2": "2 Pa at 2.36 Å, 1 Ce at 2.49 Å and 3 Ca (1 at 2.52 and 2 at 2.65 Å)"}, "shortest_distances_of_other_pairs_Å": {"Ca–Ca": 3.56}, "lowest_mixture_of_other_formulas": [{"formula": "Ca2PaN3", "space_group": "Fddd", "share_of_atoms": 0.75, "formation_energy_eV_per_atom": -1.677, "structure_is_by_analogy": true}, {"formula": "CePaN2", "space_group": "R-3m", "share_of_atoms": 0.25, "formation_energy_eV_per_atom": -1.789, "structure_is_by_analogy": true}], "energy_above_that_mixture_meV_per_atom": 60}, "structure": {"cell": {"a": 7.111, "c": 17.078}, "sites": [["Ca", "3a", 0, 0, 0], ["Ca", "9e", 0.5, 0, 0], ["Ce", "3b", 0, 0, 0.5], ["Pa", "9d", 0.5, 0, 0.5], ["N", "6c", 0, 0, 0.2395], ["N", "18h", 0.1578, 0.8422, 0.0939]], "relaxed_in": "r²SCAN", "before_relaxation": {"source": "a calculated one from the Alexandria database", "space_group": "R-3m", "cell": {"a": 7.132, "c": 17.094}, "sites": [["Ca", "3a", 0, 0, 0], ["Ca", "9e", 0.5, 0, 0], ["Ce", "3b", 0, 0, 0.5], ["Pa", "9d", 0.5, 0, 0.5], ["N", "6c", 0, 0, 0.2383], ["N", "18h", 0.1592, 0.8408, 0.0949]]}}, "notes_on_the_results": {"notes": ["Through its 6 N, Ca1 shares edges with 6 Ca and 6 Pa, and corners with 6 Ce. Through its 6 N, Ca2 shares edges with 6 Ca, 2 Ce and 4 Pa, and corners with 6 Pa. Through its 6 N, Ce shares edges with 6 Ca and 6 Pa, and corners with 6 Ca. Through its 6 N, Pa shares edges with 6 Ca, 2 Ce and 4 Pa, and corners with 6 Ca."]}, "run_times": {"relaxation_and_ground_state": ["The learned potential PET-MAD, first guess at the structure, which DFT may not use (16 atoms): 12 s on 4 vCPUs (AMD EPYC).", "r²SCAN single point, 5 runs (16 atoms): from 17 s (5×5×5 k-mesh, light settings) to 40 s (5×5×5 k-mesh, spin-polarised, light settings) on 4 vCPUs (Intel Xeon), summing to 2.6 min.", "r²SCAN single point, 9 runs (spin-polarised): from 9 s (16 atoms, 5×5×5 k-mesh, light settings) to 96 s (32 atoms, 512 k-points) on 16 vCPUs, summing to 5.5 min.", "r²SCAN relaxation (16 atoms, 196 k-points, spin-polarised, 6 steps): 37 s on 16 vCPUs (Intel Xeon).", "r²SCAN single point with band energies (32 atoms, 512 k-points, bands at 68 k-points, spin-polarised): 3.0 min on 16 vCPUs (Intel Xeon).", "r²SCAN single point with density of states (32 atoms, 32 k-points, 256-point k-mesh for the density of states, spin-polarised): 50 s on 16 vCPUs (Intel Xeon).", "r²SCAN+SOC single point with density of states (32 atoms, 32 k-points, 256-point k-mesh for the density of states): 2.0 min on 16 vCPUs (Intel Xeon).", "Together these used 3.4 vCPU-hours."]}}